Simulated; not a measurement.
{"formula": "NbNi3", "space_group": "Pmmn", "property": "surface energy and work function", "of": {"face": "(0 1 0)", "terminations": ["NbNi, with 2 Ni at 1.27 Å beneath it as cut", "2 Ni, with NbNi at 1.27 Å beneath it as cut"]}, "method": {"name": "r²SCAN on a slab", "program": "dft", "known_error": "In our r²SCAN tests, work functions were 0.2 eV too low on average and up to 0.7 (37 faces of 16 crystals), and five elements' mean surface energies within 21% of measurement; compounds' are untested."}, "notes": ["The slab has no spin, so any moment that Ni would take up at the face is left out.", "The surface stress is rough: in our test on one face of a metal, it went from 0.8 to 1.9 N/m with the mesh and the thickness.", "The cut breaks 31.6 Nb–Ni (2.54 to 2.62 Å) and 31.6 Ni–Ni (2.49 to 2.69 Å) bonds per nm², for the two new faces together.", "The slab's two sides differ, so its energy and stress are their means, and any pair of numbers is in the order of the terminations.", "The slab is bare and stoichiometric. A learned potential (PET-OMat) chose its cut and starting positions, from which r²SCAN relaxed it, with its middle held. A reconstruction may have been missed, and no other thickness was tried."], "values": {"mean_surface_energy_J_per_m2": 2.8, "work_function_eV": [3.68, 4.68], "mean_tensile_surface_stress_averaged_over_directions_N_per_m": 2.1, "outer_atoms_move_out_from_slab_middle_A": [{"Nb": -0.14, "Ni": -0.03}, {"Ni": -0.15}]}, "structure": {"origin_choice": 2, "cell": {"a": 4.214, "b": 5.065, "c": 4.513}, "sites": [["Nb", "2a", 0.25, 0.25, 0.1507], ["Ni", "2b", 0.25, 0.75, 0.1837], ["Ni", "4e", 0.25, 0.001, 0.6584]], "relaxed_in": "r²SCAN", "starting_structure": "a measured one from the Crystallography Open Database", "slab": {"atoms": 24, "thickness_A": 15.2, "surface_cell": {"a": 4.21, "b": 4.51, "gamma": 90.0}}}, "ground_state": {"method": "r²SCAN", "program": "dft", "energy_above_hull_meV_per_atom": 0, "magnetic_order": "none"}, "notes_on_the_results": {"notes": ["Another cut of this face gives 2.74 J/m²."]}, "run_times": {"this_property": ["The learned potential PET-OMat, first guess at the structure, which DFT may not use (8 atoms): 7 s on 4 vCPUs (AMD EPYC).", "The learned potential PET-OMat, screening and relaxations of candidate slabs, 3 runs (at most 112 atoms): from 34 s (1 face) to 2.4 min (12 faces) on 16 vCPUs, summing to 3.6 min.", "r²SCAN relaxation in a fixed cell, 4 runs (cell with vacuum, 4 steps): from 77 s (24 atoms, 72 k-points) to 10 min (48 atoms, 36 k-points) on 16 vCPUs (AMD EPYC), summing to 16 min.", "r²SCAN single point, 8 runs: from 10 s (8 atoms, 2,028 k-points) to 3.0 min (48 atoms, 78 k-points, cell with vacuum) on 16 vCPUs, summing to 7.3 min.", "Together these used 7.3 vCPU-hours.", "These runs were for 4 cuts of its faces together."]}}